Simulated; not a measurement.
{"formula": "AgZrSi2O7", "space_group": "C2", "property": "relaxed structure and formation energy", "method": {"name": "r²SCAN", "program": "dft", "known_error": "On oxides and halides in our tests, it missed measured formation enthalpies by 0.07 eV per atom and volumes by 1% on average. Its competing phases and elements may have used any of our builds. Put on one zero, their energies agreed within 0.13 meV per atom in nine of ten, but about one magnetic run in fifty ended in another state."}, "notes": ["A learned potential took the relaxation's first steps, and DFT finished it. No distortion of lower symmetry was looked for, except any that an order of spins or orbitals brings, so the crystal may be unstable against one.", "The hull is built from a list of measured and predicted phases of these elements, in the same method. Most of those were relaxed by a learned potential and then loosely by DFT, which in a few left the potential's cell as it was.", "In our tests the cohesive energies of 22 transition metals missed by 0.4 eV per atom on average, and a compound carries its elements' errors in proportion.", "A label such as O1 counts that element's sites, in the structure's order.", "The formation energy is relative to fcc Ag, ω-Zr (lower in r²SCAN than its usual form), diamond Si and O₂ molecules.", "Our list of phases has no other structure of this formula, so none was compared.", "Its gap is called direct or indirect in the zone of the magnetic cell, which is twice as large as the crystal's primitive cell and folds its bands.", "r²SCAN can choose the wrong magnetic order, or give one to a crystal that really has none."], "caution": "Some of these results are doubtful; see the notes after them.", "values": {"formation_energy_eV_per_atom": -2.647, "energy_above_hull_meV_per_atom": 72, "cohesive_energy_eV_per_atom": 6.08, "band_gap_eV": 0.77, "gap_is_direct": false, "least_direct_gap_eV": 0.89, "density_g_per_cm3": 4.49, "volume_Å3_per_atom": 12.35, "magnetic_order": "antiferromagnetic", "kind_of_order_is_decided_in_this_method": true, "net_moment_μB_per_formula_unit": 0.0, "dimensions_of_bonding": 3, "is_polar": true, "nearest_neighbours_Å": {"Si–O": 1.61, "Zr–O": 2.01, "Ag–O": 2.21}, "neighbours": {"Ag": "6 O (2 at 2.21, 2 at 2.22 and 2 at 2.81 Å) [2 more O at 3.11 Å]", "Zr": "6 O (2 at 2.01, 2 at 2.13 and 2 at 2.15 Å) [ZrO₆ octahedron, angles 80 to 104°]", "Si": "4 O at 1.61 to 1.64 Å [SiO₄ tetrahedron, angles 105 to 112°]", "O1": "2 Si at 1.62 Å (144° apart)", "O2 and O4": "1 Si at 1.63 to 1.64 Å, 1 Zr at 2.13 to 2.15 Å and 1 Ag at 2.21 to 2.22 Å", "O3": "1 Si at 1.61 Å, 1 Zr at 2.01 Å (Si–O–Zr 152°) and 1 Ag at 2.81 Å"}, "shortest_distances_of_other_pairs_Å": {"Si–Si": 3.09, "Ag–Si": 3.28, "Ag–Zr": 3.29, "Zr–Si": 3.38}, "lowest_mixture_of_other_formulas": [{"formula": "ZrSiO4", "space_group": "I4_1/amd", "share_of_atoms": 0.545, "formation_energy_eV_per_atom": -3.422, "structure_is_from": "the Materials Project"}, {"formula": "SiO2", "space_group": "P3_221", "share_of_atoms": 0.273, "formation_energy_eV_per_atom": -3.021, "structure_is_from": "the Materials Project"}, {"formula": "AgO", "space_group": "P2_1/c", "share_of_atoms": 0.182, "formation_energy_eV_per_atom": -0.156, "structure_is_from": "the Materials Project"}], "energy_above_that_mixture_meV_per_atom": 72}, "structure": {"cell": {"a": 6.837, "b": 8.579, "c": 4.77, "beta": 103.77}, "sites": [["Ag", "2a", 0, 0, 0], ["Zr", "2a", 0, 0.6168, 0], ["Si", "4c", 0.2041, 0.2903, 0.4141], ["O", "2b", 0, 0.2321, 0.5], ["O", "4c", 0.1214, 0.8015, 0.2866], ["O", "4c", 0.1718, 0.4559, 0.251], ["O", "4c", 0.2463, 0.6535, 0.7999]], "relaxed_in": "r²SCAN", "before_relaxation": {"source": "a calculated one from the Open Quantum Materials Database", "space_group": "C2", "cell": {"a": 6.834, "b": 8.62, "c": 4.744, "beta": 103.04}, "sites": [["Ag", "2a", 0, 0, 0], ["Zr", "2a", 0, 0.6145, 0], ["Si", "4c", 0.2063, 0.2902, 0.4139], ["O", "2b", 0, 0.2344, 0.5], ["O", "4c", 0.1189, 0.8004, 0.2871], ["O", "4c", 0.1779, 0.4548, 0.2472], ["O", "4c", 0.2451, 0.6504, 0.7968]]}}, "notes_on_the_results": {"notes": ["Through its 6 O, Ag shares edges with 3 Zr, and corners with 6 Si. Through its 6 O, Zr shares edges with 3 Ag, and corners with 6 Si. Through its 4 O, Si shares corners with 3 Ag, 3 Zr and 1 Si (Si–O–Si 144°).", "Without a U, the gap in r²SCAN of a compound with moments on an open d shell can be several times too narrow."]}, "run_times": {"relaxation_and_ground_state": ["The learned potential PET-MAD, first guess at the structure, which DFT may not use (11 atoms): 20 s on 4 vCPUs (AMD EPYC).", "r²SCAN single point, 6 runs (11 atoms): from 8 s (96 k-points, light settings) to 16 s (96 k-points, spin-polarised, light settings) on 4 vCPUs (AMD EPYC), summing to 83 s.", "r²SCAN single point, 8 runs (spin-polarised): from 10 s (22 atoms, 48 k-points, light settings) to 18 s (22 atoms, 144 k-points) on 16 vCPUs (AMD EPYC), summing to 1.7 min.", "r²SCAN relaxation (11 atoms, 144 k-points, spin-polarised, 6 steps): 17 s on 16 vCPUs (AMD EPYC).", "r²SCAN single point with band energies, 3 runs (22 atoms, 144 k-points, spin-polarised): from 23 s (bands at 20 k-points) to 57 s (bands at 173 k-points) on 16 vCPUs (AMD EPYC), summing to 1.9 min.", "Together these used 69 vCPU-minutes."]}}